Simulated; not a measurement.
{"formula": "GdInTeO6", "space_group": "P312", "property": "effective masses", "method": {"name": "r²SCAN without spin–orbit coupling or phonons, as the bare bands' conductivity masses, averaged over each edge's carriers at 300 K", "program": "The DFT code and BoltzTraP2 26.3.1", "known_error": "We have no test on magnets or on bands as narrow as its holes', whose masses depend strongly on the functional, and whose real carriers often hop as small polarons."}, "notes": ["A carrier's mass is the harmonic mean over directions.", "The distance to the next band is the least at one k-point, among the states within 0.1 eV of the edge.", "A density-of-states mass is that of one band with both spins which would hold as many carriers.", "The moments are held in their order, which a real crystal may have lost at 300 K. Another order, even of nearly the same energy, can halve or double a heavy mass.", "Coordinates of k are in the reciprocal axes of the conventional cell.", "The remaining notes are on the crystal's structure and ground state.", "The gap in r²SCAN is typically 20 to 30% too narrow, by our tests.", "r²SCAN can choose the wrong magnetic order, or give one to a crystal that really has none."], "caution": "The crystal's structure or ground state is in some doubt; see the notes after the results.", "structure": {"cell": {"a": 5.357, "c": 4.89}, "sites": [["Gd", "1a", 0, 0, 0], ["In", "1d", "1/3", "2/3", 0.5], ["Te", "1f", "2/3", "1/3", 0.5], ["O", "6l", 0.3721, 0.0317, 0.723]], "relaxed_in": "r²SCAN", "starting_structure": "a calculated one from the Alexandria database"}, "values": {"electron_mass_mₑ": 0.41, "electron_masses_by_direction_mₑ": {"in the ab plane": 0.4, "along c": 0.44}, "electron_density_of_states_mass_mₑ": 0.25, "effective_density_of_conduction_states_at_300_K_per_cm3": 3.2e+18, "conduction_bottom_at": "Γ", "distance_to_the_next_conduction_band_of_its_spin_eV": 2.96, "distance_to_the_conduction_bottom_of_the_other_spin_eV": 0.1, "hole_mass_mₑ": 6.9, "hole_masses_by_direction_mₑ": {"in the ab plane": 7.6, "along c": 5.8}, "hole_density_of_states_mass_mₑ": 9.0, "effective_density_of_valence_states_at_300_K_per_cm3": 6.8e+20, "valence_top_at": "near k = (0.66, −0.31, 0.11)", "distance_to_the_next_valence_band_of_its_spin_eV": 0.0, "distance_to_the_valence_top_of_the_other_spin_eV": 0.02}, "ground_state": {"method": "r²SCAN", "program": "dft", "energy_above_hull_meV_per_atom": 37, "magnetic_order": "ferromagnetic", "kind_of_order_is_decided_in_this_method": false}, "notes_on_the_results": {"notes": ["The remaining notes are on the crystal's structure and ground state.", "The magnetic order is undecided, since the lowest states are too close to rank with confidence.", "The gap depends on the order: in r²SCAN and on the same k-points, another state, with opposed spins and no net moment, has a gap that is 0.06 eV wider."]}, "run_times": {"this_property": ["r²SCAN single point with band energies, 4 runs (9 atoms, 384 k-points, spin-polarised): from 12 s (bands at 70 k-points) to 45 s (bands at 320 k-points) on 16 vCPUs (Intel Xeon), summing to 1.9 min.", "r²SCAN single point with band energies, 2 runs (9 atoms, 384 k-points, spin-polarised): 38 s (bands at 1 k-point) and 46 s (bands at 37 k-points) on 4 vCPUs (Intel Xeon).", "BoltzTraP2, band interpolation and Boltzmann transport (9 atoms, 10 bands, 354 irreducible k-points): 9 s on 4 vCPUs (AMD EPYC).", "Together these used 36 vCPU-minutes."]}}